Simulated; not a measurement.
{"title": "A matched pair for the selective deposition of Al₂O₃: AlEt₃, with SiMe₃(NMe₂) as the inhibitor, on Cu(111) and on SiO₂", "precursor": "AlEt₃ [triethylaluminium]", "inhibitor": "SiMe₃(NMe₂) [(dimethylamino)trimethylsilane]", "co-reactant": "H₂O [water]", "series": ["Selective deposition: AlEt₃ [triethylaluminium], after SiMe₃(NMe₂) [(dimethylamino)trimethylsilane], on two surfaces. The first is each member in turn, and the second is amorphous SiO₂ with 4.1 OH per nm²", "Selective deposition: each precursor, after SiMe₃(NMe₂) [(dimethylamino)trimethylsilane], on two surfaces. The first is bare Cu(111), and the second is amorphous SiO₂ with 4.1 OH per nm²"], "method": "Plane-wave PAW DFT, on periodic slabs. Learned potentials quenched any glass and proposed the poses and paths, and r²SCAN+rVV10 refined the lowest, so it gives the structures, bond lengths and charges. The other functionals' energies are single points on those structures, with hybrids only where the slab has a gap. A lower pose or path may exist, and only a few sorts of first reaction were searched. On a layer those were up to three sorts at what is left of the surface, and one attack on the inhibitor.", "known_errors": "Such calculations failed our test of whether they predict a measured selectivity. A kinetic rule, which we fixed beforehand, turned their energies into a call of growth on one surface, on the other, or with no selectivity. It was right for 22 of 50 published cases (44%), where always saying “no selectivity” is right for 25. Of the 25 selective cases it got 6 and had 3 backwards, and it called 9 of the other 25 selective. Where all the functionals agreed it was right for 19 of 38. On 24 further cases it got 11, as does that same guess. This tests the slabs, the energies and that rule together, and says nothing of any one energy's accuracy. The simpler comparisons of rates that are given here weren't tested themselves, and neither they nor the methods' agreement should be read as a forecast of whether or where a film grows. Each surface is one small, ideal patch, which is taken to stay as it is. A rate is that of the most reactive site that was found, however scarce, so a face with few such sites can seem as reactive as one with many. Steps, grain boundaries, dirt, later reactions, the precursor's decomposition in the gas and the growth of nuclei are left out, so a ratio of first steps' rates isn't a film's selectivity. This method's transition states missed our check against measurements: r²SCAN+rVV10 put 18 of 19, mostly of small molecules on silicon and metals, lower against the gas than experiments do, and was off by 0.38 eV on average (76% of their mean size, or 3.7 decades in a rate at 250 °C), and rev-vdW-DF2 by 0.30 eV (59%). A second check judged r²SCAN+rVV10's mean errors by pass marks that we fixed beforehand. Its measurements are mostly of small molecules, and its desorptions mostly of weakly bound ones, near 200 K. The 55 free-energy barriers to desorption from metals were 22% off, mostly too high, which passes, but is no better than guessing one value for all (rev-vdW-DF2 was 30% off, mostly too low, and misses). Without Au and Ag r²SCAN+rVV10's error is 32%, which would miss. The 31 on bare oxides and graphite were 18% off, which passes (rev-vdW-DF2 was 29% off, and misses). The 20 prefactors of desorption were 1.5 decades off, mostly too high, which only just passes, but is no better than guessing one value for all. The 16 free-energy barriers to a first reaction on metals were 26% off, mostly too low, which misses (rev-vdW-DF2 was 26% off, mostly too low, and misses). The 14 free-energy barriers to a layer's decomposition on metals were 51% off, mostly too high, which misses, and is no better than guessing one value for all (rev-vdW-DF2 was 50% off, and misses). The worst was four times too high, in a perfect layer that left its fragments no free site, and 3 more layers gave no value. The 10 chances that a precursor reacts at a collision were 4.2 decades off, too high in 8, which misses, and is no better than guessing one value for all (rev-vdW-DF2 was 4.0 decades off, too high in 8, and misses). About half of those references are our estimates from the dose that saturates a face, whereas the calculation is for its best site. The 12 chances that H₂ or CH₄ reacts at a collision with a metal were 1.6 decades off, too high in 12, which passes (rev-vdW-DF2 was 1.0 decades off, too high in 10, and passes). The 43 full layers' densities were 27% off, which misses. On metals the outcome was right for 42 of 43 molecules that react on heating, and 18 of 27 that leave whole, which misses. Another 5 of its slowest cases hadn't ended. No rate was checked for a precursor of Mo, Ru or Hf, on a native oxide, or for any precursor on a layer. The SiO₂ slab isn't in its lowest form. The values here count from the slab as it was prepared, unless they say otherwise.", "definitions": "Energies are electronic ones, in eV, with no zero-point term. A binding energy, a top and a reaction energy count from the surface and the molecule apart, and are negative where they lie lower. A reaction's top is its highest saddle, or what stands in for one, and its products may lie higher still. Its barrier is that top above the whole molecule's bound state, as it's given. No barrier was searched between that state and the gas or a path's start, so the desorption barrier is taken as the binding's size. A reaction's values are those of the site where its path was followed, and its product may lie lower at another. A table of the fastest reaction's rates takes each method's own fastest at each temperature. But on a layer each reaction's way in from the gas was followed too, and gives the top where it's the harder step. A layer's loss counts from the intact layer, with any co-reactant apart. It's that of one of the better-held molecules, so a weaker one may go sooner, and the last ones later. A method that has no value for it is given r²SCAN+rVV10's in the fates. Those and the uptakes are a freshly dosed layer's, before any co-reactant. A star marks what is bound to the surface, and ·H a molecule or ligand that has taken up a hydrogen.", "rates": {"about": "Rates are by transition-state theory, from each named method's energies on r²SCAN+rVV10's structures, with a value for each temperature. The spread is the range of the methods' logarithms. rev-vdW-DF2 and optB88-vdW are close kin, so their agreement shows little. Gases are ideal, with their translation, rigid rotation, symmetry number and spin. Calculated vibrations are r²SCAN+rVV10's harmonic ones, of the whole molecule and of the surface's light atoms that it engages. A small imaginary one counts as real, and any under 50 cm⁻¹ is raised to that. Estimated vibrations come from a rule of ours, which turns a gas's rigid motions into soft vibrations and is fitted to calculated ones, so their prefactors are only typical ones. On 919 calculated states, most of them outside that fit, it misses the free energy's thermal part by 12% on average (about 13-fold in a rate at 280 °C), and by far more with bulky ligands, so it's shifted to match a like calculated state where there is one. For a bulky precursor that is bonded or reacting on an insulator's layer, that shift instead comes from fits of ours to how tightly its structure is held, made on about 4,000 calculated states. With each face left out in turn, they miss those states' thermal part by 5% on average (about threefold in a rate at 250 °C). They're less sure in the most crowded states, and at a top that is no saddle. Every site is taken to cover 0.2 nm², to match the calculated one, to ignore its neighbours and to trap each molecule that strikes it while it's empty. Desorption follows from that by detailed balance. “At once” marks a constant over kT/h, about 10¹³ s⁻¹, where this theory fails and no spread is given. A reaction's rate is how fast an unreacted site is converted for good, if that were its only reaction. A product can fall back until its by-product leaves, or until a further step uses it up, which is assumed to take a second. Only the time that a site spends unreacted is counted, so a rate can exceed that step's. A layer's group that leaves as a molecule counts as lost only once it's in the gas. An H atom that splits off an arriving molecule on a metal is assumed not to return. The rate includes the wait for a molecule, so it can't exceed the collisions, and methods that all reach that limit may still differ on the barrier. Tunnelling, other conformers and a weakly bound molecule's free gliding are left out, so the spread isn't the whole error. These are single steps on an ideal face, and not rates of growth.", "celsius": [150, 250, 350], "pressures_Pa": {"precursor": 10, "inhibitor": 100, "co-reactant": 100}}, "surfaces": {"Cu(111)": {"is": "bare Cu(111)", "work_function_eV": {"r²SCAN+rVV10": 4.93}}, "SiO₂": {"is": "amorphous SiO₂ with 4.1 OH per nm²", "note": "This is one patch of 1.5 nm² of one glass, whose sites differ from each other and from other patches'. It has strained small rings, and hollows about 5 Å deep.", "slab's_band_edges_from_the_vacuum_eV": {"r²SCAN+rVV10": {"highest_filled": -8.15, "lowest_empty": -1.93}, "HSE06-D3(BJ)": {"highest_filled": -9.09, "lowest_empty": -1.75}}}}, "precursor_on_the_clean_surfaces": {"Cu(111)": {"cell": "0.88 nm², 64 atoms before the gas, 4×4 k-points and 510 eV", "doubts": ["Some of these results are doubtful; see the notes after them."], "whole_molecule": {"held_by": "3 bonds between its Al and the face's Cu and 1 bond between its C and the face's Cu", "shortest_distances_Å": {"its Al to the face's Cu": 2.53, "its C to the face's Cu": 2.18}, "its_most_stretched_bond": "Al–C, by 11%", "binding_energy_eV": {"r²SCAN+rVV10": -1.45, "rev-vdW-DF2": -1.02, "optB88-vdW": -1.1, "spread": "0.43 eV (30%)"}, "vibrations": "calculated", "desorption": {"log10_prefactor_per_second_at_250_C": 18.4, "log10_rate_constant_per_second": {"r²SCAN+rVV10": [1.6, 4.8, 7.0], "rev-vdW-DF2": [6.7, 9.0, 10.5], "optB88-vdW": [5.8, 8.2, 9.8], "spread": [5.1, 4.2, 3.5]}}}, "fastest_reaction_by_r²SCAN+rVV10_at_250_C": {"equation": "AlEt₃ → C₆H₁₄Al* + H*, by C–H scission", "doubts": ["Some of these results are doubtful; see the notes after them."], "sort": "scission of one of its C–H bonds", "lengths_at_its_top_Å": {"C–H, parting": 2.58}, "bader_charge_of_the_gas's_atoms_at_its_end_e": -0.46, "barrier_eV": {"r²SCAN+rVV10": 0.97, "rev-vdW-DF2": 0.94, "optB88-vdW": 0.93, "spread": "0.04 eV (4%)"}, "top_eV": {"r²SCAN+rVV10": -0.47, "rev-vdW-DF2": -0.08, "optB88-vdW": -0.17, "spread": "0.39 eV (83%)"}, "reaction_energy_eV": {"r²SCAN+rVV10": -1.15, "rev-vdW-DF2": -0.59, "optB88-vdW": -0.58, "spread": "0.57 eV (50%)"}, "vibrations": "calculated", "log10_prefactor_per_second_at_250_C": 13.3, "notes_on_the_results": {"doubts": ["By r²SCAN+rVV10 at 250 °C its H could return within a second, so its rate holds only if that H is carried off.", "On its path the molecule comes near its periodic image, so the values include that contact.", "Its reaction energy is that of a lower form of the product, to which no way was calculated."]}}, "log10_rate_of_the_fastest_reaction_per_site_per_second": {"r²SCAN+rVV10": [3.3, 4.2, 3.7], "rev-vdW-DF2": [1.5, 1.0, 0.7], "optB88-vdW": [2.5, 1.8, 1.4], "spread": [1.8, 3.2, 3.0]}, "other_reactions": [{"equation": "AlEt₃ → AlEt₂* + Et*", "doubts": ["Some of these results are doubtful; see the notes after them."], "r²SCAN+rVV10": {"top_eV": -1.3, "reaction_energy_eV": -1.42}, "notes_on_the_results": {"doubts": ["At 250 °C its product mostly falls back.", "On its path the molecule comes near its periodic image, so the values include that contact."]}}], "notes_on_the_results": {"doubts": ["The bound molecule comes within 2.8 Å of its periodic image, so its energy includes that contact."]}}, "SiO₂": {"cell": "1.45 nm², 101 atoms before the gas, 1×1 k-points and 540 eV", "whole_molecule": {"held_by": "1 bond between its Al and the face's O", "shortest_distances_Å": {"its Al to the face's O": 1.97}, "bader_charge_of_the_bound_molecule_e": 0.06, "binding_energy_eV": {"r²SCAN+rVV10": -1.25, "rev-vdW-DF2": -1.03, "optB88-vdW": -1.23, "HSE06-D3(BJ)": -1.24, "ωB97M-V": -1.19, "spread": "0.22 eV (18%)"}, "vibrations": "calculated", "desorption": {"log10_prefactor_per_second_at_250_C": 19.8, "log10_rate_constant_per_second": {"r²SCAN+rVV10": [6.0, 8.6, 10.4], "rev-vdW-DF2": [8.5, 10.7, 12.1], "optB88-vdW": [6.2, 8.8, 10.6], "HSE06-D3(BJ)": [6.1, 8.7, 10.5], "ωB97M-V": [6.7, 9.2, 10.9], "spread": [2.5, 2.1, 1.7]}}}, "fastest_reaction_by_r²SCAN+rVV10_at_250_C": {"equation": "O–H* + AlEt₃ → O–AlEt₂* + C₂H₆", "sort": "exchange of its Et with the face's O–H", "lengths_at_its_top_Å": {"O–H, parting": 1.13, "Al–C, parting": 2.09, "H–C, forming": 1.54, "Al–O, forming": 2.93}, "barrier_eV": {"r²SCAN+rVV10": 0.23, "rev-vdW-DF2": 0.15, "optB88-vdW": 0.12, "HSE06-D3(BJ)": 0.23, "ωB97M-V": 0.31, "spread": "0.19 eV (83%)"}, "top_eV": {"r²SCAN+rVV10": -1.02, "rev-vdW-DF2": -0.88, "optB88-vdW": -1.11, "HSE06-D3(BJ)": -1.01, "ωB97M-V": -0.88, "spread": "0.23 eV (23%)"}, "reaction_energy_with_the_by_product_in_the_gas_eV": {"r²SCAN+rVV10": -2.68, "rev-vdW-DF2": -2.56, "optB88-vdW": -2.77, "HSE06-D3(BJ)": -2.71, "ωB97M-V": -2.66, "spread": "0.21 eV (8%)"}, "the_same_with_the_product_settled_to_a_lower_form_which_the_rates_do_not_use_eV": {"r²SCAN+rVV10": -2.95, "rev-vdW-DF2": -2.71, "optB88-vdW": -2.92, "HSE06-D3(BJ)": -2.88, "ωB97M-V": -2.91, "spread": "0.24 eV (8%)"}, "desorption_barrier_of_the_by_product_eV": {"r²SCAN+rVV10": 0.27, "rev-vdW-DF2": 0.23, "optB88-vdW": 0.3, "HSE06-D3(BJ)": 0.27, "ωB97M-V": 0.26, "spread": "0.07 eV (26%)"}, "vibrations": "calculated", "log10_prefactor_per_second_at_250_C": 13.3}, "log10_rate_of_the_fastest_reaction_per_site_per_second": {"r²SCAN+rVV10": [4.4, 4.3, 4.3], "rev-vdW-DF2": [4.4, 4.3, 4.2], "optB88-vdW": [4.4, 4.3, 4.3], "HSE06-D3(BJ)": [4.4, 4.3, 4.3], "ωB97M-V": [4.4, 4.3, 4.2], "spread": [0.0, 0.0, 0.1]}}}, "inhibitor_on_the_clean_surfaces": {"Cu(111)": {"cell": "0.88 nm², 64 atoms before the gas, 4×4 k-points and 510 eV", "whole_molecule": {"held_by": "no bond or hydrogen bond, going by distances", "shortest_distances_Å": {"its N to the face's Cu": 2.36}, "its_most_stretched_bond": "Si–N, by 4%", "bader_charge_of_the_bound_molecule_e": 0.0, "binding_energy_eV": {"r²SCAN+rVV10": -0.93, "rev-vdW-DF2": -0.66, "optB88-vdW": -0.81, "spread": "0.27 eV (29%)"}, "vibrations": "calculated", "desorption": {"log10_prefactor_per_second_at_250_C": 18.0, "log10_rate_constant_per_second": {"r²SCAN+rVV10": [7.8, 9.7, 11.0], "rev-vdW-DF2": [11.0, 12.4, "at once"], "optB88-vdW": [9.2, 10.9, 12.0], "spread": [3.2, 2.7, null]}}}, "fastest_reaction_by_r²SCAN+rVV10_at_250_C": {"equation": "SiMe₃(NMe₂) → C₅H₁₄NSi* + H*, by C–H scission", "doubts": ["Some of these results are doubtful; see the notes after them."], "sort": "scission of one of its C–H bonds", "lengths_at_its_top_Å": {"C–H, parting": 2.1}, "bader_charge_of_the_gas's_atoms_at_its_end_e": -0.26, "barrier_eV": {"r²SCAN+rVV10": 0.96, "rev-vdW-DF2": 0.87, "optB88-vdW": 0.94, "spread": "0.09 eV (9%)"}, "top_eV": {"r²SCAN+rVV10": 0.03, "rev-vdW-DF2": 0.21, "optB88-vdW": 0.13, "spread": "0.18 eV"}, "reaction_energy_eV": {"r²SCAN+rVV10": -0.37, "rev-vdW-DF2": -0.09, "optB88-vdW": -0.17, "spread": "0.28 eV (76%)"}, "vibrations": "calculated", "log10_prefactor_per_second_at_250_C": 13.2, "notes_on_the_results": {"doubts": ["By r²SCAN+rVV10 at 250 °C its H could return within a second, so its rate holds only if that H is carried off."]}}, "log10_rate_of_the_fastest_reaction_per_site_per_second": {"r²SCAN+rVV10": [0.8, 0.7, 0.7], "rev-vdW-DF2": [-1.3, -1.0, -0.8], "optB88-vdW": [-0.3, -0.2, -0.1], "spread": [2.1, 1.7, 1.5]}, "other_reactions": [{"equation": "SiMe₃(NMe₂) → SiMe₃* + NMe₂*", "r²SCAN+rVV10": {"top_eV": 0.87, "reaction_energy_eV": -0.45}}]}, "SiO₂": {"cell": "1.45 nm², 101 atoms before the gas, 1×1 k-points and 540 eV", "whole_molecule": {"held_by": "1 hydrogen bond between its N and the face's H", "shortest_distances_Å": {"its N to the face's H": 1.61}, "its_most_stretched_bond": "Si–N, by 3%", "bader_charge_of_the_bound_molecule_e": 0.12, "binding_energy_eV": {"r²SCAN+rVV10": -1.08, "rev-vdW-DF2": -1.06, "optB88-vdW": -1.3, "HSE06-D3(BJ)": -1.18, "ωB97M-V": -1.06, "spread": "0.24 eV (22%)"}, "vibrations": "calculated", "desorption": {"log10_prefactor_per_second_at_250_C": 18.4, "log10_rate_constant_per_second": {"r²SCAN+rVV10": [6.5, 8.8, 10.3], "rev-vdW-DF2": [6.8, 9.0, 10.5], "optB88-vdW": [4.0, 6.7, 8.6], "HSE06-D3(BJ)": [5.4, 7.9, 9.6], "ωB97M-V": [6.9, 9.1, 10.6], "spread": [2.9, 2.4, 2.0]}}}, "fastest_reaction_by_r²SCAN+rVV10_at_250_C": {"equation": "O–H* + SiMe₃(NMe₂) → O–SiMe₃* + HNMe₂", "doubts": ["Some of these results are doubtful; see the notes after them."], "sort": "exchange of its NMe₂ with the face's O–H", "lengths_at_its_top_Å": {"O–H, parting": 2.16, "H–N, forming": 1.02, "Si–O, forming": 1.93}, "barrier_eV": {"r²SCAN+rVV10": 0.45, "rev-vdW-DF2": 0.48, "optB88-vdW": 0.43, "HSE06-D3(BJ)": 0.54, "ωB97M-V": 0.38, "spread": "0.16 eV (36%)"}, "top_eV": {"r²SCAN+rVV10": -0.64, "rev-vdW-DF2": -0.59, "optB88-vdW": -0.87, "HSE06-D3(BJ)": -0.64, "ωB97M-V": -0.68, "spread": "0.28 eV (44%)"}, "reaction_energy_with_the_by_product_in_the_gas_eV": {"r²SCAN+rVV10": -0.99, "rev-vdW-DF2": -0.92, "optB88-vdW": -1.02, "HSE06-D3(BJ)": -1.01, "ωB97M-V": -1.0, "spread": "0.10 eV (10%)"}, "desorption_barrier_of_the_by_product_eV": {"r²SCAN+rVV10": 0.51, "rev-vdW-DF2": 0.47, "optB88-vdW": 0.66, "HSE06-D3(BJ)": 0.54, "ωB97M-V": 0.54, "spread": "0.19 eV (37%)"}, "vibrations": "calculated", "log10_prefactor_per_second_at_250_C": 12.1, "notes_on_the_results": {"doubts": ["An approximate top stands in for its transition state, so its rate is rough.", "Its top is a saddle that a separate search of ours found, and wasn't converged again here."]}}, "log10_rate_of_the_fastest_reaction_per_site_per_second": {"r²SCAN+rVV10": [4.4, 3.3, 2.6], "rev-vdW-DF2": [3.8, 2.8, 2.2], "optB88-vdW": [5.2, 5.1, 4.4], "HSE06-D3(BJ)": [4.1, 3.3, 2.6], "ωB97M-V": [4.8, 3.7, 2.9], "spread": [1.4, 2.3, 2.2]}}}, "inhibitor_layers": {"Cu(111)": {"form": "a layer of SiC₅H₁₄N from SiMe₃(NMe₂), held by C–Cu bonds (SiMe₃(NMe₂) → SiC₅H₁₄N* + ½ H₂)", "height_Å": 6.2, "bonds_to_the_face": {"C–Cu": {"for_each_molecule": 1.5, "mean_Å": 2.17}, "N–Cu": {"for_each_molecule": 0.2, "mean_Å": 2.19}}, "share_of_the_face_hidden_from_above": 0.98, "widest_opening_from_above_Å": 0.5, "widest_opening_with_one_missing_Å": 5.2, "energy_of_adding_the_first_eV": {"r²SCAN+rVV10": -0.1, "rev-vdW-DF2": 0.21, "optB88-vdW": 0.15, "spread": "0.31 eV (310%)"}, "notes_on_the_results": {"doubts": ["By r²SCAN+rVV10 this form wouldn't be taken up in 100 s at 100 Pa and then stay for a second, between 100 and 300 °C, so the layer may not form.", "At 200 °C, with the inhibitor at 100 Pa and what it gives off at 0.1 Pa, this layer's free energy is about 2.2 eV a cell above that of the clean face, by r²SCAN+rVV10 and a lone molecule's thermal terms. So it would fill only with more of the inhibitor, or less of that gas."]}}, "SiO₂": {"form": "a layer of SiC₃H₉ from SiMe₃(NMe₂), held by Si–O bonds, in place of some of the face's H (SiMe₃(NMe₂) + H* → SiC₃H₉* + C₂H₇N)", "molecules_in_the_cell": 4, "molecules_per_nm2": 2.8, "height_Å": 3.1, "bonds_to_the_face": {"Si–O": {"for_each_molecule": 1.0, "mean_Å": 1.67}}, "share_of_the_face_hidden_from_above": 0.79, "widest_opening_from_above_Å": 3.2, "widest_opening_with_one_missing_Å": 5.1, "face's_protons_left_in_the_cell": {"O–H": 2}, "energy_of_adding_the_first_eV": {"r²SCAN+rVV10": -1.06, "rev-vdW-DF2": -0.97, "optB88-vdW": -1.11, "HSE06-D3(BJ)": -1.12, "ωB97M-V": -1.06, "spread": "0.15 eV (14%)"}, "loss_by_heat": {"equation": "C₃H₉OSi* + H* → C₃H₁₀OSi", "doubts": ["Some of these results are doubtful; see the notes after them."], "top_eV": {"r²SCAN+rVV10": 1.49, "rev-vdW-DF2": 1.39, "optB88-vdW": 1.46, "HSE06-D3(BJ)": 1.59, "ωB97M-V": 1.52, "spread": "0.20 eV (13%)"}, "reaction_energy_with_the_by_product_in_the_gas_eV": {"r²SCAN+rVV10": 2.16, "rev-vdW-DF2": 1.95, "optB88-vdW": 2.21, "HSE06-D3(BJ)": 2.31, "ωB97M-V": 2.17, "spread": "0.36 eV (17%)"}, "vibrations": "calculated and estimated", "log10_rate_per_molecule_per_second": {"r²SCAN+rVV10": [-5.6, -1.4, 1.1], "rev-vdW-DF2": [-3.7, -0.4, 1.9], "optB88-vdW": [-6.0, -1.5, 1.2], "HSE06-D3(BJ)": [-7.2, -2.5, 0.2], "ωB97M-V": [-5.7, -1.7, 0.8], "spread": [3.5, 2.1, 1.7]}, "notes_on_the_results": {"doubts": ["Its top has no imaginary vibration among the atoms that were moved, so it's very flat, or needs more of the face to move.", "A path with a saddle 0.28 eV lower was passed over, for its poorer product or its other stages.", "The step C₃H₉OSi* + H* → C₃H₁₀OSi uses up a cell's 2 remaining acidic H, so by itself it can take at most 2 of its 4 molecules, and only thins the layer.", "The layer is crowded, in that its weakest molecule gains 0.4 eV less than a lone one in r²SCAN+rVV10. Any one molecule's loss can relieve that, so a fast loss may only thin the layer."]}}, "loss_by_H₂O": {"equation": "C₃H₉Si* + H₂O → C₃H₁₀OSi + H*", "doubts": ["Some of these results are doubtful; see the notes after them."], "top_eV": {"rev-vdW-DF2": 1.15, "HSE06-D3(BJ)": 1.27, "ωB97M-V": 1.22}, "reaction_energy_with_the_by_product_in_the_gas_eV": {"rev-vdW-DF2": 0.29, "optB88-vdW": 0.51, "HSE06-D3(BJ)": 0.46, "ωB97M-V": 0.45}, "vibrations": "calculated", "log10_rate_per_molecule_per_second": {"rev-vdW-DF2": [-12.5, -9.8], "HSE06-D3(BJ)": [-14.0, -11.0, -9.0], "ωB97M-V": [-13.4, -10.5, -8.6]}, "notes_on_the_results": {"doubts": ["The layer is crowded, in that its weakest molecule gains 0.4 eV less than a lone one in r²SCAN+rVV10. Any one molecule's loss can relieve that, so a fast loss may only thin the layer."]}}}}, "precursor_on_a_full_layer": {"Cu(111)": "It wasn't calculated, since this layer isn't shown to stay at any of these temperatures, by any of the methods.", "SiO₂": {"note": "These take the layer as given, though r²SCAN+rVV10 doesn't show it to stay at 350 °C.", "cell": "1.45 nm², with 149 atoms in the slab and its layer, 1×1 k-points and a cutoff of 540 eV", "whole_molecule": {"held_by": "no bond or hydrogen bond, going by distances", "shortest_distances_Å": {"its Al to an inhibitor's C": 2.63}, "height_of_its_Al_above_the_undisturbed_layer's_highest_heavy_atom_Å": 0.9, "bader_charge_of_the_bound_molecule_e": 0.0, "binding_energy_eV": {"r²SCAN+rVV10": -0.7, "rev-vdW-DF2": -0.59, "optB88-vdW": -0.87, "HSE06-D3(BJ)": -0.75, "ωB97M-V": -0.79, "spread": "0.28 eV (40%)"}, "vibrations": "estimated", "desorption": {"log10_prefactor_per_second_at_250_C": 17.5, "log10_rate_constant_per_second": {"r²SCAN+rVV10": [10.5, 11.9, 12.8], "rev-vdW-DF2": [11.8, 13.0, "at once"], "optB88-vdW": [8.4, 10.2, 11.4], "HSE06-D3(BJ)": [9.9, 11.4, 12.3], "ωB97M-V": [9.4, 11.0, 12.0], "spread": [3.4, 2.8, null]}}}, "fastest_reaction_by_r²SCAN+rVV10_at_250_C": {"equation": "O–H* + AlEt₃ → O–AlEt₂* + C₂H₆", "sort": "exchange of its Et with the face's O–H", "lengths_at_its_top_Å": {"O–H, parting": 1.16, "Al–C, parting": 2.11, "H–C, forming": 1.48, "Al–O, forming": 2.43}, "barrier_eV": {"r²SCAN+rVV10": 1.62, "rev-vdW-DF2": 1.75, "optB88-vdW": 1.71, "HSE06-D3(BJ)": 1.78, "ωB97M-V": 1.66, "spread": "0.16 eV (10%)"}, "top_eV": {"r²SCAN+rVV10": 0.93, "rev-vdW-DF2": 1.16, "optB88-vdW": 0.84, "HSE06-D3(BJ)": 1.03, "ωB97M-V": 0.87, "spread": "0.32 eV (34%)"}, "reaction_energy_with_the_by_product_in_the_gas_eV": {"r²SCAN+rVV10": -2.02, "rev-vdW-DF2": -1.76, "optB88-vdW": -2.04, "HSE06-D3(BJ)": -1.94, "ωB97M-V": -2.14, "spread": "0.38 eV (19%)"}, "desorption_barrier_of_the_by_product_eV": {"r²SCAN+rVV10": 0.13, "rev-vdW-DF2": 0.13, "optB88-vdW": 0.21, "HSE06-D3(BJ)": 0.15, "ωB97M-V": 0.15, "spread": "0.08 eV (62%)"}, "vibrations": "calculated and estimated", "log10_prefactor_per_second_at_250_C": 9.9}, "log10_rate_of_the_fastest_reaction_per_site_per_second": {"r²SCAN+rVV10": [-14.8, -12.7, -11.2], "rev-vdW-DF2": [-17.7, -15.0, -13.1], "optB88-vdW": [-13.8, -11.8, -10.5], "HSE06-D3(BJ)": [-16.1, -13.7, -12.0], "ωB97M-V": [-14.1, -12.1, -10.7], "spread": [3.9, 3.2, 2.6]}, "other_reactions": [{"equation": "O–[C₃H₉Si]* + AlEt₃ → O–AlEt₂* + [C₃H₉Si]Et, where the inhibitor's group is in square brackets", "r²SCAN+rVV10": {"top_eV": 1.17, "reaction_energy_with_the_by_product_in_the_gas_eV": -1.38}}]}}, "precursor_on_a_layer_with_one_molecule_missing": {"Cu(111)": "It wasn't calculated, since this layer isn't shown to stay at any of these temperatures, by any of the methods.", "SiO₂": {"note": "These take the layer as given, though r²SCAN+rVV10 doesn't show it to stay at 350 °C.", "cell": "1.45 nm², with 137 atoms in the slab and its layer, 1×1 k-points and a cutoff of 540 eV", "whole_molecule": {"held_by": "bonding of its Al to the face's O", "shortest_distances_Å": {"its Al to the face's O": 2.05}, "height_of_its_Al_above_the_undisturbed_layer's_highest_heavy_atom_Å": -0.2, "bader_charge_of_the_bound_molecule_e": 0.03, "binding_energy_eV": {"r²SCAN+rVV10": -1.08, "rev-vdW-DF2": -0.89, "optB88-vdW": -1.2, "HSE06-D3(BJ)": -1.07, "ωB97M-V": -1.15, "spread": "0.31 eV (29%)"}, "vibrations": "estimated", "desorption": {"log10_prefactor_per_second_at_250_C": 19.1, "log10_rate_constant_per_second": {"r²SCAN+rVV10": [7.7, 9.9, 11.4], "rev-vdW-DF2": [10.0, 11.7, 12.9], "optB88-vdW": [6.3, 8.7, 10.4], "HSE06-D3(BJ)": [7.9, 10.0, 11.5], "ωB97M-V": [6.9, 9.3, 10.8], "spread": [3.7, 3.0, 2.5]}}}, "fastest_reaction_by_r²SCAN+rVV10_at_250_C": {"equation": "O–H* + AlEt₃ → O–AlEt₂* + C₂H₆", "sort": "exchange of its Et with the face's O–H", "lengths_at_its_top_Å": {"O–H, parting": 1.09, "Al–C, parting": 2.11, "H–C, forming": 1.64, "Al–O, forming": 1.97}, "barrier_eV": {"r²SCAN+rVV10": 0.65, "rev-vdW-DF2": 0.65, "optB88-vdW": 0.67, "HSE06-D3(BJ)": 0.69, "ωB97M-V": 0.74, "spread": "0.09 eV (14%)"}, "top_eV": {"r²SCAN+rVV10": -0.43, "rev-vdW-DF2": -0.24, "optB88-vdW": -0.53, "HSE06-D3(BJ)": -0.38, "ωB97M-V": -0.41, "spread": "0.29 eV (67%)"}, "reaction_energy_with_the_by_product_in_the_gas_eV": {"r²SCAN+rVV10": -2.59, "rev-vdW-DF2": -2.34, "optB88-vdW": -2.59, "HSE06-D3(BJ)": -2.49, "ωB97M-V": -2.63, "spread": "0.29 eV (11%)"}, "desorption_barrier_of_the_by_product_eV": {"r²SCAN+rVV10": 0.3, "rev-vdW-DF2": 0.3, "optB88-vdW": 0.43, "HSE06-D3(BJ)": 0.34, "ωB97M-V": 0.34, "spread": "0.13 eV (43%)"}, "vibrations": "calculated and estimated", "log10_prefactor_per_second_at_250_C": 12.7}, "log10_rate_of_the_fastest_reaction_per_site_per_second": {"r²SCAN+rVV10": [2.7, 1.7, 1.1], "rev-vdW-DF2": [0.3, -0.2, -0.5], "optB88-vdW": [3.7, 2.6, 1.8], "HSE06-D3(BJ)": [2.0, 1.2, 0.6], "ωB97M-V": [2.4, 1.5, 0.9], "spread": [3.4, 2.8, 2.3]}, "other_reactions": [{"equation": "O–[C₃H₉Si]* + AlEt₃ → O–AlEt₂* + [C₃H₉Si]Et, where the inhibitor's group is in square brackets", "r²SCAN+rVV10": {"top_eV": 1.17, "reaction_energy_with_the_by_product_in_the_gas_eV": -1.1}}]}}, "comparison": {"about": "These are calculated steps on ideal slabs, and no forecast of whether or where a film grows, even where the methods agree. A rule that we built on such steps called 22 of 50 published cases of selective deposition rightly (44%), where always saying “no selectivity” gets 25. What follows comes from the same states as the rates above. The precursor's uptake is how often an empty site gains it for at least a second. Where the bound molecule stays that long, every collision is assumed to count, less any that a calculated saddle before that state turns back. Otherwise it's the collisions times the chance of its likeliest reaction that leaves its central atom there. It has a range where a product can fall back or carry that atom off, or where the whole molecule, if it ignored its neighbours, would fill most sites but leaves within a second, as the further step that uses that state up takes a second or no time. Where r²SCAN+rVV10 has a by-product leave within that second, its calculated exit is the further step, and gives no range. By our own criterion the inhibitor stays where a lone molecule takes the layer's form within 100 s at 100 Pa, and then can't return to the gas within a second. A form that loses an H to a metal, or an acidic one to a bare metallic nitride's N or a metal's adsorbed O (whose hop to the metal is assumed), stays instead unless it's over 0.2 eV uphill in free energy, with that H adsorbed or gone as H₂ at 0.1 Pa, and always where we lack the H's energy. The layer is then taken to be complete, unless heat removes one of its molecules, or takes one over the top of a scission on a metal (other than a β hydrogen's), within a second, which may only thin it, and the precursor then has no rate. Nor has it where a form that wouldn't last crosses such a top, or loses one of two fragments other than H, sooner than it returns to the gas. Otherwise, where no form stays the surface is taken to be clean, though a few molecules may still break there, and where only another form does, whose layer wasn't calculated, the precursor has no rate. A layer is full by our own cut-off on what a further molecule gains, and a missing molecule's site is as it was before the inhibitor came. Further bonds, cross-links and reactions of a molecule's leftover ligands are left out, and only a few sorts of loss were searched. A form that has given off a by-product is assumed not to return, though on a hydroxylated oxide it might, by taking a neighbouring OH's proton.", "the_inhibitor's_fate": {"Cu(111)": {"r²SCAN+rVV10": ["doesn't stay", "doesn't stay", "doesn't stay"], "rev-vdW-DF2": ["doesn't stay", "doesn't stay", "doesn't stay"], "optB88-vdW": ["doesn't stay", "doesn't stay", "doesn't stay"]}, "SiO₂": {"r²SCAN+rVV10": ["stays", "stays", "is thinned by heat"], "rev-vdW-DF2": ["stays", "stays", "is thinned by heat"], "optB88-vdW": ["stays", "stays", "is thinned by heat"], "HSE06-D3(BJ)": ["stays", "stays", "is thinned by heat"], "ωB97M-V": ["stays", "stays", "is thinned by heat"]}}, "log10_of_the_precursor's_uptake_on_Cu(111)_over_that_on_SiO₂": {"without the inhibitor": {"r²SCAN+rVV10": [0.0, -0.1, -0.5], "rev-vdW-DF2": ["-2.9 to 0.0", "-3.3 to 0.0", "-3.5 to 0.0"], "optB88-vdW": ["-1.9 to 0.0", "-2.5 to 0.0", "-2.9 to 0.0"], "spread": [2.9, 3.2, 3.0]}}, "at_250_C": {"the inhibitor": "By r²SCAN+rVV10, on Cu(111) the inhibitor doesn't stay, and on SiO₂ it stays. On SiO₂ the inhibitor's own barrier is rough, as its top is no saddle. On SiO₂ heat removes a better-held molecule of the layer in very roughly 10^1 s (C₃H₉OSi* + H* → C₃H₁₀OSi, +2.2 eV), but that uses up the acidic H, and so only thins it. What that leaves can differ from the calculated gap. On SiO₂ one more molecule would still lower the free energy, by about 0.5 eV. On SiO₂ our full layer is denser than most measured trimethylsilyl layers on silica, so a real one may block far less.", "without the inhibitor": "By r²SCAN+rVV10, on Cu(111) the precursor is taken up by reacting (AlEt₃ → C₆H₁₄Al* + H*, by C–H scission), at about 10^4 s⁻¹. On Cu(111) that holds only if the H that it loses doesn't return. On SiO₂ the precursor is taken up by reacting (O–H* + AlEt₃ → O–AlEt₂* + C₂H₆), at about 10^4 s⁻¹. Its calculated uptake is within tenfold on the two by r²SCAN+rVV10, but left undecided between the two by rev-vdW-DF2 and optB88-vdW. It's over 1 s⁻¹ on both by all 3 methods."}}, "run_times": {"about": "Measured hours of all the calculations that this pair draws on, most of which other records share. A card is a GPU.", "programs": ["dft", "dft", "PET-MAD-S 1.6.0", "simple-dftd3 1.7"], "r²SCAN+rVV10": {"core_hours": 1179.91}, "rev-vdW-DF2": {"core_hours": 65.68}, "optB88-vdW": {"core_hours": 77.06}, "HSE06-D3(BJ)": {"core_hours": 61.74, "card_hours": 0.13}, "ωB97M-V": {"core_hours": 106.92, "card_hours": 0.24}, "searches, and other runs": {"core_hours": 358.76, "card_hours": 0.17}}}